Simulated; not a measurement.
{"formula": "ThGeI6", "space_group": "P-31m", "property": "refractive index and optical absorption", "method": {"name": "r²SCAN+rVV10 by independent particles, moved to HSE06's gap, without excitons, local fields, phonons or spin–orbit coupling", "program": "dft", "known_error": "In our tests on 54 crystals with direct gaps over 1.2 eV, it missed the refractive index measured below the gap by 3% on average, while Abbe numbers were about a quarter too high, and absorption near the edge was often only half the measured."}, "notes": ["Local fields would lower the index and the absorption most for light polarised perpendicular to its chains. If p, d or f levels of I form a band edge, spin–orbit coupling mixes them, which can brighten a weak or forbidden transition, though not one that parity forbids, and can shrink the spread between polarisations.", "The onsets share the error of HSE06's gap. In our tests on 31 oxides and halides of Zn, Cd, Ga, In, Ge, Sn or Sb, HSE06's gap was nearly always narrower than the measured one, by 0.55 eV on average.", "The remaining notes are on the crystal's structure and ground state.", "The gap of a halide in r²SCAN+rVV10 is typically 25 to 35% too narrow, by our tests."], "caution": "Some of these results are doubtful; see the notes after them.", "values": {"refractive_index_at_long_wavelengths": 2.33, "electronic_permittivity": 5.41, "refractive_index_at_589_nm": 2.52, "refractive_index_at_589_nm_by_polarisation": {"across c": 2.45, "along c": 2.64}, "birefringence_at_long_wavelengths": 0.141, "birefringence_at_589_nm": 0.194, "abbe_number": 8.0, "onset_of_direct_absorption_at_1_per_μm_eV": 2.95, "onset_above_band_gap_eV": 0.08, "onset_of_direct_absorption_at_10_per_μm_eV": 3.05, "direct_absorption_at_589_nm_per_μm": 0, "efficiency_of_an_ideal_solar_cell_0.5_μm_thick_by_direct_absorption_percent": 5.2}, "structure": {"cell": {"a": 7.344, "c": 7.415}, "sites": [["Th", "1a", 0, 0, 0], ["Ge", "1b", 0, 0, 0.5], ["I", "6k", 0.3302, 0, 0.2554]], "relaxed_in": "r²SCAN+rVV10", "starting_structure": "a calculated one from the Alexandria database"}, "ground_state": {"method": "r²SCAN+rVV10", "program": "dft", "energy_above_hull_meV_per_atom": 52, "magnetic_order": "none"}, "notes_on_the_results": {"notes": ["Every transition is moved up by 0.39 eV, which makes the least direct gap 2.91 eV, as in HSE06. The band gap in HSE06 is 2.86 eV, and without phonons nothing is absorbed between the two.", "The transition across r²SCAN+rVV10's least direct gap, at A, is weak: its Kane energy 2|p|²/m is 0.69 eV, as a mean over polarisations (0.00 across c and 2.1 along c). The first transition at that point whose mean Kane energy is 1 eV or more lies 0.19 eV higher.", "Some polarisation reaches 1 per μm at 2.92 eV, and at 3.01 eV all of them do, a spread of 0.09 eV. By axis, it is first reached at 3.01 eV across c and 2.92 eV along c.", "Up to 10 eV, the mean ε₂, smoothed by 0.1 eV, has peaks of 2.8 at 3.2 eV, 13 at 4.4 eV, 5.0 at 7.1 eV and 4.8 at 8.4 eV.", "Sunlight (AM1.5G) offers 2.7 mA/cm² above the band gap of 2.86 eV, of which a film 500 nm thick on a mirror, with no reflection at its front, absorbs 2.2 by direct transitions. With only the radiative loss of a perfect absorber with that gap, a film's efficiency would be 5.2%.", "Spin–orbit coupling, which is left out, narrows the least direct gap by 0.11 eV, and may move the onsets by as much.", "The remaining notes are on the crystal's structure and ground state.", "The crystal's relaxation began in space group C2/m with 8 atoms in the primitive cell, and ended within 0.03 Å of the higher symmetry of space group P-31m."]}, "run_times": {"this_property": ["HSE06 single point with band energies (8 atoms, 3×3×3 k-mesh, bands at 8 k-points): 37 s on 16 vCPUs (Intel Xeon).", "r²SCAN+rVV10 single point with independent-particle optics (8 atoms, 60 k-points, 30-point k-mesh for the optics, 134 bands, k·p interpolation between the k-points): 2.9 min on 4 vCPUs (Intel Xeon).", "r²SCAN+rVV10 single point with independent-particle optics (8 atoms, 60 k-points, 1 k-point for the optics, 35 empty bands): 47 s on 4 vCPUs (Intel Xeon).", "Together these used 25 vCPU-minutes."]}}